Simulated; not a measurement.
{"compound": "Y(C13H28N3)(C5H5)2", "formula": "C23H38N3Y", "g_per_mol": 445.5, "ligands_with_charges_guessed_from_their_bond_lengths": {"C13H28N3": "CC(C)N=C([N-]C(C)C)N(C(C)C)C(C)C, bound by 2 N", "C5H5": "c1cc[cH-]c1, bound by 5 C"}, "crystal": "The start is a measured structure (at 293 K, 2004, doi:10.1021/om049866u; COD 4063067). As it's used here, it's in P2_1/c and is made of molecules, with 4 C23H38N3Y in a primitive cell.", "method": "Plane-wave PAW DFT in VASP 6.6.1, at 520 eV, without spin–orbit coupling. rev-vdW-DF2 relaxed the crystal, with its cell and in its starting symmetry unless a mode at Γ proved clearly unstable, and the free molecule. r²SCAN-D4, r²SCAN+rVV10 and, in all but the dearest crystals, PBE0-D4 are single points on those structures. The compound is taken to stay this crystal and to evaporate whole: melting, other crystal forms, the loss of a ligand and decomposition weren't calculated, so a value doesn't show that it can be sublimed. Each molecule is in a cube that keeps it over 9 Å from its images, with a dipole correction. The crystal's k-mesh is 2×2×1 for its energies, in a primitive cell of 8.8×9.2×29.6 Å, and repeats over at least 10.5 Å for its relaxation. PBE0's exact exchange is cut off at 7 Å in both phases. No larger or smaller molecule was tried in the vapour. Its vibrations weren't calculated, so it has no vapour pressure, and the crystal's stability is untested.", "known_errors": ["In a check against measurements, rev-vdW-DF2 met our marks for enthalpies and temperatures, but missed our mark for changes between like compounds. They're mostly halides, carbonyls, cyclopentadienyls and β-diketonates, with no amide or alkoxide. Some vibrations, single points and gases' shapes were redone after its first scores.", "On 69 measured crystals the enthalpy's mean error was 13% in rev-vdW-DF2, 13% in r²SCAN-D4, 19% in r²SCAN+rVV10 and 11% in PBE0-D4, with biases of +8%, +3%, +17% and +3%. Part of that is the measurements', as two of one compound differ by 13% on average, in the 39 that have several. In rev-vdW-DF2 the change between 92 like pairs was off by 14 kJ/mol (81% of its mean size), with the right sign in 40 of the 53 changes of 10 kJ/mol or more.", "On 29, the kelvins at which a measured pressure is reached were off by 8%, 12%, 8% and 12%, in that order of methods, and the pressures by a mean 1.0, 1.6, 1.0 and 1.7 powers of ten. For the 16 metal-organics, hypothetical packings included, log10 of the calculated pressure over the measured one averaged +1.2, +1.9, +0.1 and +2.4, and 9 M(acac)3's entropies of sublimation were 12 to 20% too high, which r²SCAN+rVV10's high enthalpies offset.", "Hypothetical packings were off by 24% in 25 enthalpies and 15% in 6 temperatures, in rev-vdW-DF2. The worst temperature, ZrBr4's, was off by -44%.", "A second DFT program, our DFT code, repeated 44 early crystals' static energies on the same structures. It differed by a mean 1.5% in r²SCAN+rVV10, but was always lower in rev-vdW-DF2: by 4 to 7% for compounds with carbon, and by up to 18% for halides.", "In small crystals, 680 eV (six tested) or finer grids (five) moved the static energies by 0.6% at most. Another 3 Å on the least vacuum and the mesh's least repeat (eleven) moved them by up to 0.3%, or 2% in SbI3. A larger cell for the vibrations moved six crystals' entropies by up to 1.6%, and their lowest optical modes by up to 7%, but in 39 whose first cell had forces of over 0.04 eV/Å it moved the entropy by up to 6%, and in 17 of those a low mode by 10 to 58%. ", "For a random 30 early molecules of over 35 atoms, a longer search of the gas's shapes, from another seed, gained at most 0.6 kJ/mol (0.3% of the static energy). "], "spin": {"net_unpaired_electrons": "0", "about": "No other spin of the crystal's own molecule was calculated."}, "sublimation": [{"change": "Y(C13H28N3)(C5H5)2, crystal → Y(C13H28N3)(C5H5)2, gas", "static_energy_kJ_per_mol": {"rev-vdW-DF2": 143.1, "r²SCAN-D4": 123.1, "r²SCAN+rVV10": 147.2, "PBE0-D4": 117.5, "range": "29.7 kJ/mol, 22% of their mean size"}, "enthalpy_at_298_K_kJ_per_mol_guessed_as_2RT_less": {"rev-vdW-DF2": 138.2, "r²SCAN-D4": 118.1, "r²SCAN+rVV10": 142.2, "PBE0-D4": 112.6, "range": "29.6 kJ/mol, 23% of their mean size"}}], "parts_of_the_first_static_energy_kJ_per_mol": {"parting_the_rigid_molecules_in_rev-vdW-DF2": 148.5, "their_relaxing_in_the_gas_in_rev-vdW-DF2": -5.4, "the_D4_term_of_r²SCAN-D4": 84.8, "the_D4_term_of_PBE0-D4": 133.6}, "in_rev-vdW-DF2": {"mean_bonds_Å": {"measured": {"Y–N": 2.318, "Y–C": 2.64}, "relaxed_crystal": {"Y–N": 2.33, "Y–C": 2.662}, "gas": {"Y–N": 2.34, "Y–C": 2.66}}, "crystal": {"density_g_per_cm3": 1.313, "short_contacts_between_molecules_Å": {"C···H": 2.64, "H···H": 2.19, "C···C": 3.59}, "space_group": "P2_1/c", "hall_symbol": "-P 2ybc", "cell_Å_and_degrees": [8.765, 29.647, 10.459, 90.0, 123.955, 90.0], "fractional_sites": "Y 0.8711 0.8458 0.5136; N 0.1803 0.9172 0.9290; N 0.1348 0.8557 0.7602; N 0.8999 0.9052 0.6715; C 0.3125 0.9573 0.8039; C 0.2002 0.0032 0.9369; C 0.0394 0.8685 0.0292; C 0.2870 0.9233 0.2029; C 0.2920 0.7885 0.9189; C 0.4299 0.8327 0.8043; C 0.7562 0.9775 0.5477; C 0.6338 0.9307 0.6727; C 0.2829 0.9576 0.9347; C 0.1234 0.9145 0.0375; C 0.3137 0.8359 0.8719; C 0.8062 0.9446 0.6788; C 0.0710 0.8931 0.7866; C 0.7967 0.7808 0.6467; C 0.7961 0.7599 0.5238; C 0.6440 0.8104 0.5815; C 0.6417 0.7764 0.3828; C 0.5486 0.8079 0.4182; C 0.0255 0.8356 0.3583; C 0.8336 0.8388 0.2442; C 0.0873 0.8786 0.4305; C 0.7764 0.8833 0.2473; C 0.9336 0.9080 0.3622; H 0.3933 0.9279 0.8110; H 0.3868 0.9880 0.8100; H 0.1801 0.9568 0.6905; H 0.0769 0.0120 0.8236; H 0.3017 0.0302 0.9685; H 0.1641 0.0037 0.0222; H 0.9261 0.8597 0.9109; H 0.1447 0.8418 0.0722; H 0.9851 0.8689 0.1019; H 0.3989 0.8991 0.2347; H 0.3426 0.9577 0.2195; H 0.2431 0.9186 0.2823; H 0.2155 0.7893 0.9740; H 0.4274 0.7729 0.9993; H 0.2170 0.7665 0.8165; H 0.3617 0.8108 0.7014; H 0.5660 0.8181 0.8886; H 0.4501 0.8661 0.7698; H 0.8801 0.9888 0.5542; H 0.6857 0.0075 0.5528; H 0.6644 0.9610 0.4349; H 0.5364 0.9126 0.5643; H 0.5631 0.9605 0.6790; H 0.6705 0.9083 0.7699; H 0.4207 0.9555 0.0446; H 0.0170 0.9403 0.0099; H 0.3854 0.8576 0.9757; H 0.8977 0.9624 0.7887; H 0.8974 0.7753 0.7693; H 0.8946 0.7348 0.5357; H 0.6063 0.8312 0.6454; H 0.6013 0.7662 0.2679; H 0.4224 0.8259 0.3350; H 0.1113 0.8059 0.3837; H 0.7467 0.8117 0.1676; H 0.2274 0.8872 0.5232; H 0.6369 0.8965 0.1725; H 0.9354 0.9432 0.3925"}, "gas": {"Y(C13H28N3)(C5H5)2": {"search": "The learned potential OrbMol-v2 relaxed 56 shaken starts, with any groups turned, and no other isomer tried. DFT relaxed the shape that it has in the crystal's start, and the potential's lowest. The second ended lower, by 2.7 kJ/mol. One ring was then turned halfway to its next atom and it was relaxed again, which gained under 0.3 kJ/mol, if anything.", "ligand_atoms_at_bonding_distance": "Y has 10 C and 2 N", "dipole_D": 2.81, "structure_Å": "Y -1.106 0.228 -0.940; N 2.039 -0.417 1.766; N -0.220 -0.740 0.997; N 1.110 0.584 -0.276; C 2.909 -2.623 2.589; C 2.777 -2.183 0.135; C 1.390 1.695 2.857; C 3.311 0.394 3.753; C -1.736 -0.835 2.930; C -0.931 -2.942 1.826; C 2.596 0.854 -2.209; C 2.408 2.679 -0.515; C 2.982 -1.533 1.507; C 2.550 0.770 2.478; C -0.568 -1.498 2.191; C 2.374 1.156 -0.721; C 0.989 -0.189 0.817; C -2.082 2.083 0.711; C -3.213 1.394 0.192; C -1.481 2.799 -0.352; C -3.310 1.690 -1.191; C -2.233 2.551 -1.533; C -2.404 -1.598 -2.353; C -2.015 -0.608 -3.293; C -1.229 -2.254 -1.897; C -0.602 -0.641 -3.406; C -0.116 -1.660 -2.542; H 2.985 -2.209 3.601; H 3.727 -3.349 2.450; H 1.956 -3.170 2.515; H 1.749 -2.567 0.032; H 3.466 -3.034 0.031; H 2.968 -1.485 -0.689; H 0.786 1.988 1.987; H 0.730 1.191 3.582; H 1.783 2.610 3.325; H 2.650 -0.128 4.463; H 4.187 -0.238 3.556; H 3.672 1.317 4.233; H -1.479 0.189 3.240; H -2.003 -1.412 3.829; H -2.626 -0.781 2.281; H -1.150 -3.530 2.732; H -0.110 -3.436 1.283; H -1.825 -2.964 1.181; H 2.603 -0.226 -2.411; H 3.551 1.281 -2.554; H 1.786 1.303 -2.809; H 1.627 3.157 -1.127; H 3.382 3.090 -0.825; H 2.236 2.956 0.534; H 4.005 -1.101 1.515; H 3.261 1.340 1.837; H 0.306 -1.511 2.866; H 3.211 0.708 -0.152; H -1.742 2.065 1.744; H -3.901 0.771 0.762; H -0.599 3.432 -0.275; H -4.077 1.324 -1.870; H -2.037 2.969 -2.519; H -3.426 -1.831 -2.055; H -2.683 0.058 -3.836; H -1.187 -3.071 -1.180; H 0.002 -0.011 -4.058; H 0.926 -1.942 -2.404"}}}, "run_times": ["r²SCAN single point on a molecule, to choose its spin, in VASP (65 atoms): 92 s on 16 vCPUs (AMD EPYC).", "rev-vdW-DF2 relaxation of a crystal and its cell in VASP (260 atoms): 9,049 s on 32 vCPUs (AMD EPYC).", "single points on a crystal, up to r²SCAN+rVV10, in VASP (260 atoms): 1,815 s on 32 vCPUs (AMD EPYC).", "single points on a crystal, up to PBE0, in VASP (260 atoms): 13,263 s on 32 vCPUs (AMD EPYC).", "rev-vdW-DF2 single point on a molecule in its crystal's shape, in VASP (65 atoms): 146 s on 16 vCPUs (Intel Xeon).", "a search of a molecule's shapes, with the learned potential OrbMol-v2 (65 atoms): 694 s on 8 vCPUs (AMD EPYC).", "rev-vdW-DF2 relaxation of a molecule in VASP, 3 runs (65 atoms): 1,974 to 2,960 s each on 16 vCPUs (AMD EPYC).", "single points on a molecule, up to r²SCAN+rVV10, in VASP (65 atoms): 793 s on 16 vCPUs (Intel Xeon).", "single points on a molecule, up to PBE0, in VASP (65 atoms): 493 s on 16 vCPUs (AMD EPYC)."]}